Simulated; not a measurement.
{"formula": "Y2MgPdO6", "space_group": "P2_1/c", "property": "Seebeck coefficient against doping and temperature", "of": {"carriers": "holes"}, "method": {"name": "Boltzmann equation at a constant relaxation time, on r²SCAN's bands with spin–orbit coupling", "program": "The DFT code and BoltzTraP2 26.3.1", "known_error": "In our only tests with gaps over 1 eV in r²SCAN, on three oxides and TiCoSb, whose gaps reach 2.2 eV, it fell short of all 14 measured coefficients, typically by a third."}, "notes": ["BoltzTraP2 interpolated the bands from 147 k-points that symmetry leaves distinct, and misses further points near the edges by about 1 meV.", "Each mass is that of one parabolic band with as many holes and the same conductivity or Seebeck coefficient.", "The values without an axis are for grains of all orientations side by side. In so low a symmetry the axes are the conductivity's principal ones, which are found anew at each doping and temperature.", "While one sign of carrier conducts, the coefficient depends on how the relaxation time changes with energy, and not on its length. The second set of values has scattering in proportion to the density of states, which in doped crystals missed measurements by more, nearly always falling short, and sometimes had the wrong sign.", "Doping only moves the Fermi level in the static crystal's bands, which is crude at 10²¹ per cm³. Phonon drag and polarons are left out, and whether the crystal can be so doped or so heated isn't calculated.", "The remaining notes are on the crystal's structure and ground state.", "In our tests on compounds of Rh, Ir, Pd, Pt or Au with oxygen or a halogen, the gap in r²SCAN was typically 30 to 50% narrower than HSE06's, which may itself be too wide."], "caution": "Some of these results are doubtful; see the notes after them.", "values": {"net_doping_per_cm3": [1e+18, 1e+19, 1e+20, 1e+21], "seebeck_coefficient_microvolt_per_K": {"300 K": [657, 460, 273, 127], "600 K": [767, 568, 372, 183], "900 K": [811, 612, 414, 219]}, "seebeck_coefficient_with_scattering_by_density_of_states_microvolt_per_K": {"300 K": [555, 358, 170, 41], "600 K": [674, 476, 280, 107], "900 K": [741, 542, 345, 158]}, "seebeck_coefficient_by_axis_microvolt_per_K": {"best conducting": {"300 K": [652, 455, 268, 129], "600 K": [767, 569, 372, 186], "900 K": [810, 612, 414, 218]}, "second": {"300 K": [659, 462, 274, 123], "600 K": [762, 563, 366, 177], "900 K": [808, 609, 411, 216]}, "third": {"300 K": [662, 464, 277, 131], "600 K": [772, 574, 377, 189], "900 K": [814, 616, 418, 223]}}, "conductivity_over_relaxation_time_1e18_per_ohm_m_s": {"300 K": [0.01, 0.1, 1.0, 9.0], "600 K": [0.0075, 0.075, 0.74, 6.6], "900 K": [0.0055, 0.055, 0.55, 5.0]}, "conductivity_over_relaxation_time_by_axis_1e18_per_ohm_m_s": {"best conducting": {"300 K": [0.012, 0.12, 1.1, 10], "600 K": [0.0084, 0.084, 0.83, 7.5], "900 K": [0.0062, 0.062, 0.61, 5.7]}, "second": {"300 K": [0.011, 0.11, 1.1, 9.8], "600 K": [0.0079, 0.079, 0.78, 6.9], "900 K": [0.0057, 0.057, 0.56, 5.1]}, "third": {"300 K": [0.0081, 0.081, 0.79, 7.1], "600 K": [0.0062, 0.061, 0.61, 5.5], "900 K": [0.0046, 0.046, 0.46, 4.2]}}, "fermi_level_below_the_valence_band_top_eV": {"300 K": [-0.12, -0.06, 0.0, 0.09], "600 K": [-0.33, -0.21, -0.09, 0.05], "900 K": [-0.56, -0.38, -0.2, -0.01]}, "conductivity_mass_in_electron_masses": {"300 K": [2.7, 2.7, 2.8, 3.1], "600 K": [3.8, 3.8, 3.8, 4.3], "900 K": [5.1, 5.1, 5.2, 5.6]}, "seebeck_mass_in_electron_masses": {"300 K": [3.6, 3.6, 3.8, 4.9], "600 K": [4.1, 4.2, 4.2, 4.1], "900 K": [3.9, 3.9, 3.9, 3.8]}, "highest_power_factor_over_relaxation_time_1e10_W_per_m_K2_s": {"300 K": 15, "600 K": 22, "900 K": 24}, "doping_at_that_power_factor_per_cm3": {"300 K": 1e+21, "600 K": 1e+21, "900 K": 1e+21}, "seebeck_coefficient_at_that_power_factor_microvolt_per_K": {"300 K": 130, "600 K": 183, "900 K": 219}, "gap_of_these_bands_eV": 2.11}, "structure": {"cell": {"a": 5.297, "b": 5.638, "c": 9.262, "beta": 124.62}, "sites": [["Y", "4e", 0.2697, 0.0723, 0.7491], ["Mg", "2a", 0, 0, 0], ["Pd", "2d", 0.5, 0, 0.5], ["O", "4e", 0.1364, 0.044, 0.2532], ["O", "4e", 0.2502, 0.6927, 0.0576], ["O", "4e", 0.3743, 0.1991, 0.06]], "relaxed_in": "r²SCAN", "starting_structure": "a calculated one from the Alexandria database"}, "ground_state": {"method": "r²SCAN", "program": "dft", "energy_above_hull_meV_per_atom": 10, "magnetic_order": "none"}, "notes_on_the_results": {"notes": ["The bands have a gap of 2.11 eV, against a gap of 2.14 eV without spin–orbit coupling.", "Within 0.3 eV of their top, the valence bands have maxima at the zone-boundary point k = (0.5, 0.5, −0.5) (one valley), at the zone-boundary point k = (0.5, 0, 0) (one valley, 0.06 eV lower), at the zone-boundary point k = (0.5, 0.5, −0.5) (one valley, 0.07 eV lower) and at Γ (one valley, 0.10 eV lower). Here k is in the reciprocal axes of the conventional cell. Valleys with a barrier of under 15 meV between them count as one.", "The highest power factor is sought among the dopings of 10¹⁷ to 10²¹ per cm³ that give the coefficient the carriers' own sign, and leave the Fermi level within 0.5 eV of the gap. At 600 and 900 K it is still rising at one of those limits."]}, "run_times": {"this_property": ["r²SCAN+SOC single point with band energies, 2 runs (20 atoms, 48 k-points): 16 s (bands at 57 k-points) and 28 s (bands at 110 k-points) on 16 vCPUs (AMD EPYC).", "BoltzTraP2, band interpolation and Boltzmann transport (20 atoms, 14 bands, 147 irreducible k-points): 5 s on 4 vCPUs (Intel Xeon).", "BoltzTraP2, band interpolation and search for valleys (20 atoms, 14 bands, 147 irreducible k-points): 2 s on 4 vCPUs (Intel Xeon).", "Together these used 12 vCPU-minutes."]}}